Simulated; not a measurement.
{"formula": "CaMnIrP2", "space_group": "I-4m2", "property": "relaxed structure and formation energy", "method": {"name": "r²SCAN", "program": "dft", "known_error": "On magnetic metals in our tests, it missed measured formation enthalpies by 0.08 eV per atom and volumes by 2% on average. Its competing phases and elements may have used any of our builds. Put on one zero, their energies agreed within 0.13 meV per atom in nine of ten, but about one magnetic run in fifty ended in another state."}, "notes": ["A learned potential took the relaxation's first steps, and DFT finished it. No distortion of lower symmetry was looked for, except any that an order of spins or orbitals brings, so the crystal may be unstable against one.", "The values with spin–orbit coupling rest on a further run, with no atom moved and the spins started along c. All the others leave it out.", "The hull is built from a list of measured and predicted phases of these elements, in the same method. Most of those were relaxed by a learned potential and then loosely by DFT, which in a few left the potential's cell as it was.", "In our tests the cohesive energies of 22 transition metals missed by 0.4 eV per atom on average, and a compound carries its elements' errors in proportion.", "The states at the Fermi level are averaged over about 0.1 eV.", "Our list of phases has no other structure of this formula, so none was compared.", "r²SCAN can give a metal moments that are too large, or that the real one lacks, and can choose the wrong order."], "values": {"formation_energy_eV_per_atom": -0.885, "energy_above_hull_meV_per_atom": 122, "cohesive_energy_eV_per_atom": 4.73, "band_gap_eV": 0.0, "states_at_fermi_level_per_eV_per_atom": 0.3, "unenhanced_sommerfeld_coefficient_mJ_per_K2_per_mol_of_atoms": 0.7, "density_g_per_cm3": 7.27, "volume_Å3_per_atom": 15.95, "magnetic_order": "antiferromagnetic", "kind_of_order_is_decided_in_this_method": true, "net_moment_μB_per_formula_unit": 0.0, "formation_energy_with_spin_orbit_eV_per_atom": -0.879, "band_gap_with_spin_orbit_eV": 0.0, "states_at_fermi_level_with_spin_orbit_per_eV_per_atom": 0.26, "dimensions_of_bonding": 3, "is_polar": false, "nearest_neighbours_Å": {"P–P": 2.36, "Ir–P": 2.38, "Mn–P": 2.38, "Ca–P": 3.08}, "neighbours": {"Ca": "8 P at 3.08 Å", "Mn": "4 P at 2.38 Å and 4 Ir at 2.85 Å [MnP₄ tetrahedron, angles 107 to 115°]", "Ir": "4 P at 2.38 Å and 4 Mn at 2.85 Å [IrP₄ tetrahedron, angles 107 to 115°]", "P": "1 P at 2.36 Å, 2 Mn at 2.38 Å, 2 Ir at 2.38 Å and 4 Ca at 3.08 Å"}, "shortest_distances_of_other_pairs_Å": {"Ca–Mn": 3.18, "Ca–Ir": 3.18}, "lowest_mixture_of_other_formulas": [{"formula": "CaIr2P2", "space_group": "P3_221", "share_of_atoms": 0.5, "formation_energy_eV_per_atom": -1.026, "structure_is_from": "the Materials Project"}, {"formula": "CaMn2P2", "space_group": "P-3m1", "share_of_atoms": 0.5, "formation_energy_eV_per_atom": -0.989, "structure_is_from": "the Materials Project"}], "energy_above_that_mixture_meV_per_atom": 122}, "structure": {"cell": {"a": 4.026, "c": 9.843}, "sites": [["Ca", "2a", 0, 0, 0], ["Mn", "2c", 0, 0.5, 0.25], ["Ir", "2d", 0, 0.5, 0.75], ["P", "4e", 0, 0, 0.38]], "relaxed_in": "r²SCAN", "before_relaxation": {"source": "a calculated one from the Alexandria database", "space_group": "I-4m2", "cell": {"a": 4, "c": 9.861}, "sites": [["Ca", "2a", 0, 0, 0], ["Mn", "2c", 0, 0.5, 0.25], ["Ir", "2d", 0, 0.5, 0.75], ["P", "4e", 0, 0, 0.3674]]}}, "notes_on_the_results": {"notes": ["Through its 8 P, Ca shares faces with 4 Ca, edges with 4 Ca, 4 Mn and 4 Ir, and corners with 8 Mn and 8 Ir. Through its 4 P, Mn shares edges with 4 Ca and 4 Ir, and corners with 8 Ca and 4 Mn (Mn–P–Mn 115°). Through its 4 P, Ir shares edges with 4 Ca and 4 Mn, and corners with 8 Ca and 4 Ir (Ir–P–Ir 115°).", "The formation energy is relative to fcc Ca, antiferromagnetic δ-Mn (lower in r²SCAN than its usual form), fcc Ir and black P (measured enthalpies usually start from red P or else from white P, which lies higher).", "It has no gap, as the valence and conduction bands overlap, by at least 0.69 eV.", "With spin–orbit coupling it has no gap, as the valence and conduction bands overlap by at least 0.80 eV. Without it there is none, as they overlap by at least 0.69 eV. The two overlaps come from different k-points, so a change in them needn't all be the coupling's."]}, "run_times": {"relaxation_and_ground_state": ["The learned potential PET-OMat, first guess at the structure, which DFT may not use (5 atoms): 11 s on 4 vCPUs (AMD EPYC).", "r²SCAN single point, 15 runs: from 8 s (5 atoms, 576 k-points, light settings) to 42 s (10 atoms, 288 k-points, spin-polarised, light settings) on 4 vCPUs (AMD EPYC), summing to 4.7 min.", "r²SCAN single point, 9 runs (spin-polarised): from 11 s (10 atoms, 576 k-points) to 75 s (20 atoms, 288 k-points) on 16 vCPUs (AMD EPYC), summing to 4.3 min.", "r²SCAN relaxation (5 atoms, 512 k-points, spin-polarised, 6 steps): 25 s on 4 vCPUs (AMD EPYC).", "r²SCAN relaxation, 7 runs (spin-polarised): from 14 s (5 atoms, 512 k-points, 8 steps) to 2.2 min (20 atoms, 144 k-points, 7 steps) on 16 vCPUs (AMD EPYC), summing to 4.4 min.", "r²SCAN single point with band energies, 3 runs (10 atoms, 576 k-points, spin-polarised): from 17 s (bands at 14 k-points) to 50 s (bands at 787 k-points) on 16 vCPUs (AMD EPYC), summing to 1.8 min.", "r²SCAN single point with density of states (10 atoms, 5×5×5 k-mesh, 10×10×10 k-mesh for the density of states, spin-polarised): 20 s on 16 vCPUs (AMD EPYC).", "r²SCAN+SOC single point with density of states (10 atoms, 5×5×5 k-mesh, 10×10×10 k-mesh for the density of states): 39 s on 16 vCPUs (AMD EPYC).", "r²SCAN+SOC single point with band energies (10 atoms, 5×5×5 k-mesh, bands at 14 k-points): 14 s on 16 vCPUs (AMD EPYC).", "Together these used 3.5 vCPU-hours."]}}